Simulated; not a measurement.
{"formula": "Na2PbTeSe", "space_group": "Cmcm", "property": "refractive index and optical absorption", "method": {"name": "r²SCAN+rVV10 by independent particles, moved to HSE06's gap, without excitons, local fields, phonons or spin–orbit coupling", "program": "dft", "known_error": "In our tests on 54 crystals with direct gaps over 1.2 eV, it missed the refractive index measured below the gap by 3% on average, while Abbe numbers were about a quarter too high, and absorption near the edge was often only half the measured."}, "notes": ["If p, d or f levels of Pb and Te form a band edge, spin–orbit coupling mixes them, which can shrink the spread between polarisations.", "The onsets share the error of HSE06's gap. In our tests on 56 compounds of Tl, Pb or Bi, HSE06 without spin–orbit coupling missed the measured gap by 0.5 eV on average, and was usually too wide.", "The remaining notes are on the crystal's structure and ground state.", "Without spin–orbit coupling, the gap in r²SCAN+rVV10 of a compound of Pb, Bi or Po can be far wider than the real one, as it is in PbTe and Bi₂Te₃.", "With spin–orbit coupling a gap in r²SCAN+rVV10 is usually too narrow, so it needn't be nearer the real one than the gap without."], "caution": "Some of these results are doubtful; see the notes after them.", "values": {"refractive_index_at_long_wavelengths": 2.78, "electronic_permittivity": 7.74, "refractive_index_at_589_nm": 3.59, "refractive_index_at_589_nm_by_polarisation": {"along a": 4.12, "along b": 2.81, "along c": 3.71}, "birefringence_at_long_wavelengths": 0.544, "birefringence_at_589_nm": 1.308, "abbe_number": null, "onset_of_direct_absorption_at_1_per_μm_eV": 1.52, "onset_above_band_gap_eV": 0.6, "onset_of_direct_absorption_at_10_per_μm_eV": 2.15, "direct_absorption_at_589_nm_per_μm": 8.7, "efficiency_of_an_ideal_solar_cell_0.5_μm_thick_by_direct_absorption_percent": 16.6}, "structure": {"cell": {"a": 4.58, "b": 16.683, "c": 8.4}, "sites": [["Na", "8f", 0, 0.1678, 0.0144], ["Pb", "4c", 0, 0.5174, 0.25], ["Te", "4c", 0, 0.7014, 0.25], ["Se", "4a", 0, 0, 0]], "relaxed_in": "r²SCAN+rVV10", "starting_structure": "a calculated one from the Alexandria database"}, "ground_state": {"method": "r²SCAN+rVV10", "program": "dft", "energy_above_hull_meV_per_atom": 78, "magnetic_order": "none"}, "notes_on_the_results": {"notes": ["Every transition is moved up by 0.20 eV, which makes the least direct gap 1.42 eV, as in HSE06. The band gap in HSE06 is 0.92 eV, and without phonons nothing is absorbed between the two.", "The transition across r²SCAN+rVV10's least direct gap, at Γ, is allowed: its Kane energy 2|p|²/m is 1.65 eV, as a mean over polarisations (0.00 along a, 0.00 along b and 5.0 along c).", "Some polarisation reaches 1 per μm at 1.44 eV, and at 1.95 eV all of them do, a spread of 0.51 eV. By axis, it is first reached at 1.60 eV along a, 1.95 eV along b and 1.44 eV along c.", "Up to 8 eV, the mean ε₂, smoothed by 0.1 eV, has peaks of 13 at 2.7 eV, 8.4 at 4.1 eV and 5.6 at 5.5 eV.", "Light of 589 nm lies above the direct gap, so the index there is the real part of a complex one, which we haven't tested and which can change fast with the wavelength. The mean index rises by 0.4502 from 656 to 486 nm, for an Abbe number of 5.8, which doesn't count, since the crystal absorbs at or near those wavelengths.", "Sunlight (AM1.5G) offers 52.0 mA/cm² above the band gap of 0.92 eV, of which a film 500 nm thick on a mirror, with no reflection at its front, absorbs 29.1 by direct transitions. With only the radiative loss of a perfect absorber with that gap, a film's efficiency would be 16.6%. With so indirect a gap a real film also absorbs with a phonon's help, as silicon does, and could be far more efficient.", "Spin–orbit coupling, which is left out, narrows the least direct gap by 0.45 eV, and may move the onsets by as much. The absorption at 589 nm could then be much stronger. A solar cell's efficiency could be far from this one."]}, "run_times": {"this_property": ["HSE06 single point with band energies (10 atoms, 48 k-points, bands at 1 k-point): 19 s on 16 vCPUs (Intel Xeon).", "r²SCAN+rVV10 single point with independent-particle optics (10 atoms, 120 k-points, 60-point k-mesh for the optics, 120 bands, k·p interpolation between the k-points): 71 s on 4 vCPUs (Intel Xeon).", "r²SCAN+rVV10 single point with independent-particle optics (10 atoms, 120 k-points, 1 k-point for the optics, 17 empty bands): 44 s on 4 vCPUs (Intel Xeon).", "Together these used 13 vCPU-minutes."]}}